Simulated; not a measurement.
{"formula": "MgHgO2", "space_group": "R-3m", "property": "orbital make-up of the electronic states", "method": {"name": "r²SCAN, with Löwdin's projections of the states", "program": "our DFT code", "known_error": "In our tests on 61 crystals, our DFT code and VASP agreed within 0.05 eV on a centre and 1 point on a share nine times in ten, but another choice of orbitals often changes a share by 10 to 60% of itself, and typically moves a centre by 0.1 eV, or by 0.3 for an early metal's d and 0.7 for a metal's p."}, "notes": ["Our DFT code projects the states on free atoms' orbitals, made orthogonal by Löwdin's method, and our own script averages over energy, so counts and shares are approximate.", "A shell's centre is the mean energy of the middle 80% of its filled states, over all its element's atoms, and its marks are the means around their 10% and 90% points. Its count includes its share of the bonds, so a formally empty shell has one too.", "What a shell has below the lowest energy that is counted, as in the 2s bands of N, O and F, is left out, so its count can be short.", "Energies are from the valence-band top, and states are counted down to −12 eV, or −17 for Hg 5d. A shell may have gaps between its marks, so its centre is a mean and needn't be a level. Weight in a distant band can pull a mark far out, and the centre too.", "The shares of the highest filled and the lowest empty state are means over any states that are degenerate with them. Those within 0.3 eV can differ, since a flatter band nearby can outweigh that state.", "These states are calculated without spin–orbit coupling, which would split Hg 5d.", "The remaining notes are on the crystal's structure and ground state.", "The gap in r²SCAN is typically 20 to 30% too narrow, by our tests.", "With spin–orbit coupling a gap in r²SCAN is usually too narrow, so it needn't be nearer the real one than the gap without."], "caution": "Some of these results are doubtful; see the notes after them.", "structure": {"cell": {"a": 3.199, "c": 18.041}, "sites": [["Mg", "3a", 0, 0, 0], ["Hg", "3b", 0, 0, 0.5], ["O", "6c", 0, 0, 0.3905]], "relaxed_in": "r²SCAN", "starting_structure": "a calculated one, made by putting other elements into a structure from the Materials Project or the Crystallography Open Database and relaxing it with the learned potential PET-OMat"}, "values": {"filled_shells": {"Hg 5d": {"electrons_per_atom": 9.6, "centre_eV": -6.63, "lower_mark_eV": -7.3, "upper_mark_eV": -4.7}, "O 2p": {"electrons_per_atom": 5.3, "centre_eV": -1.93, "lower_mark_eV": -5.2, "upper_mark_eV": -0.6}}, "shares_within_0.3_eV_of_the_valence_band_top_percent": {"O 2p": 93, "Hg 5d": 6, "the rest": 1}, "shares_within_0.3_eV_of_the_conduction_band_bottom_percent": {"O 2p": 14, "Hg 5d": 4, "the rest": 83}, "shares_of_the_highest_filled_state_percent": {"O 2p": 93, "Hg 5d": 6, "the rest": 1}, "shares_of_the_lowest_empty_state_percent": {"O 2p": 9, "Hg 5d": 1, "the rest": 90}}, "ground_state": {"method": "r²SCAN", "program": "our DFT code", "energy_above_hull_meV_per_atom": 0, "magnetic_order": "none"}, "notes_on_the_results": {"notes": ["The rest of the states lies in shells that aren't named, such as most elements' outer s, or in no orbital, as between the atoms. At the conduction-band bottom it is so large that the named shells are a poor description. Most metals' empty p shells aren't projected on, so their neighbours' counts and shares take in part of that weight."]}, "run_times": {"this_property": ["Our DFT code, r²SCAN single point with density of states (4 atoms, 9×9×9 k-mesh, 20×20×20 k-mesh for the density of states): 17 s on 4 vCPUs (AMD EPYC)."]}}